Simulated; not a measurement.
{"formula": "K2MnIn2O6", "space_group": "C2/m", "property": "effective masses", "method": {"name": "r²SCAN+U without spin–orbit coupling or phonons, as the bare bands' conductivity masses, averaged over each edge's carriers at 300 K", "program": "The DFT code and BoltzTraP2 26.3.1"}, "notes": ["A carrier's mass is the harmonic mean over directions.", "The distance to the next band is the least at one k-point, among the states within 0.1 eV of the edge.", "Spin–orbit coupling on its heavy atoms can change the masses markedly.", "The moments are held in their order, which a real crystal may have lost at 300 K. Another order, even of nearly the same energy, can halve or double a heavy mass.", "These masses can depend strongly on the U, and with the same U two codes differed by a quarter in one of our tests. Real carriers in such a crystal may hop as small polarons, which are left out.", "The remaining notes are on the crystal's structure and ground state.", "In our tests on oxides, the gap in r²SCAN with a U missed measured ones by 0.5 eV on average, and was about as often too wide as too narrow.", "r²SCAN+U can choose the wrong magnetic order, or give one to a crystal that really has none."], "caution": "Some of these results are doubtful; see the notes after them.", "values": {"electron_mass_mₑ": 6.4, "electron_masses_by_direction_mₑ": {"along b": 3.8, "at 19° from the normal to the bc plane": 6.7, "at 19° from c": 18}, "electron_density_of_states_mass_mₑ": 11, "effective_density_of_conduction_states_at_300_K_per_cm3": 8.8e+20, "distance_to_the_next_conduction_band_of_its_spin_eV": 0.0, "hole_mass_mₑ": 3.9, "hole_masses_by_direction_mₑ": {"along b": 1.7, "at 20° from the normal to the bc plane": 8.5, "at 13° from [10−1]": 17}, "hole_density_of_states_mass_mₑ": 5.4, "effective_density_of_valence_states_at_300_K_per_cm3": 3.2e+20, "distance_to_the_next_valence_band_of_its_spin_eV": 0.02}, "structure": {"cell": {"a": 5.483, "b": 9.397, "c": 6.471, "beta": 106.35}, "sites": [["K", "4g", 0, 0.1679, 0], ["Mn", "2c", 0, 0, 0.5], ["In", "4h", 0, 0.3348, 0.5], ["O", "4i", 0.2407, 0, 0.3298], ["O", "8j", 0.2065, 0.1516, 0.6712]], "relaxed_in": "r²SCAN+U (U = 1.7 eV on Mn)", "starting_structure": "a calculated one from the Alexandria database"}, "ground_state": {"method": "r²SCAN+U", "program": "dft", "energy_above_hull_meV_per_atom": 25, "magnetic_order": "antiferromagnetic"}, "notes_on_the_results": {"notes": ["The magnetic cell is twice as large as the crystal's primitive cell. That folds the bands, so the next band can be the same one, brought from another wavevector."], "on_the_method": {"known_error": "We have no test on magnets or on bands as narrow as its electrons' and holes', whose masses depend strongly on the functional and the U, and whose real carriers often hop as small polarons."}}, "run_times": {"this_property": ["r²SCAN+U single point with band energies, 6 runs (22 atoms, 120 k-points, spin-polarised): from 26 s (bands at 1 k-point) to 2.6 min (bands at 320 k-points) on 16 vCPUs (Intel Xeon), summing to 9.7 min.", "BoltzTraP2, band interpolation and Boltzmann transport (22 atoms, 18 bands, 575 irreducible k-points): 15 s on 4 vCPUs (AMD EPYC).", "Together these used 2.6 vCPU-hours."]}}